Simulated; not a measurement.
{"formula": "ScF3", "space_group": "Pm-3m", "property": "point defect", "of": {"defect": "Zn on Sc's site"}, "method": {"name": "r²SCAN supercell at one k-point, searched from several starting structures in PBEsol, relaxed in VASP, given its energies by single points in our DFT code, corrected for its size, and set against HSE06's band edges", "program": "VASP 6.6.1 for the supercells' structures, with our DFT code for their energies, our DFT code for the band edges and the permittivity, and pydefect 0.10.1 for the correction", "known_error": "Twenty-four acceptors' levels were 0.26 eV from measured ones on average, and mostly too deep, and localised holes were up to 0.8 eV too deep; formation energies were 0.5 eV off for Schottky and Frenkel pairs, nearly all in halides, and a like calculation of neutral oxygen vacancies was 0.8 eV off. All those tests but the oxygen vacancies' had VASP's energies for the supercells, and not our DFT code's. The cells weren't relaxed again in our DFT code, which would usually change the energies only slightly. A capture's relaxation and emission peak are more sensitive to that."}, "notes": ["The remaining notes are on the crystal's structure and ground state.", "The gap of a halide in r²SCAN is typically 25 to 35% too narrow, by our tests."], "caution": "Some of these results are doubtful; see the notes after them.", "structure": {"cell": {"a": 4.03}, "sites": [["Sc", "1a", 0, 0, 0], ["F", "3d", 0.5, 0, 0]], "relaxed_in": "r²SCAN", "starting_structure": "a calculated one from the Materials Project"}, "values": {"host_band_gap_eV": 8.8, "stable_charges": null, "transition_levels": [{"charges": "+2/+1", "above_valence_band_eV": null, "below_conduction_band_eV": null}, {"charges": "+1/0", "above_valence_band_eV": null, "below_conduction_band_eV": null}, {"charges": "0/-1", "above_valence_band_eV": 3.07, "below_conduction_band_eV": 5.72, "kind": "hole localised at the defect"}], "formation_energy_with_fermi_level_at_valence_band_top_eV": {"+2": null, "+1": null, "0": 0.92, "-1": 3.99}, "formation_energy_with_fermi_level_in_mid_gap_eV": -0.41, "growth_for_these_energies": {"favours_the_defect": "most", "chemical_potentials_from_elements_at_0_K_eV": {"Zn": -5.59, "Sc": -13.75}, "in_equilibrium_with": ["F₂ gas at 1000 K and 1 bar", "solid ZnF₂ from the Materials Project"]}, "unpaired_electrons": {"+2": 1, "+1": 0, "0": 1, "-1": 0}, "capture_of_a_carrier": {"charge_before": 0, "captures": "electron", "zero_phonon_line_eV": 5.73, "relaxation_energy_eV": 1.68, "mean_phonon_energy_meV": 74, "huang_rhys_factor": 22.7, "classical_barrier_to_nonradiative_capture_eV": 2.42, "emission_peak_if_radiative_eV": 4.04, "emission_width_at_300_K_eV": 0.88}}, "ground_state": {"method": "r²SCAN", "program": "our DFT code", "energy_above_hull_meV_per_atom": 0, "magnetic_order": "none"}, "notes_on_the_results": {"notes": ["Charges from +3 to −1 were calculated, in a supercell of 48 atoms whose images lie 9.9 Å apart. There, at one mean-value k-point, away from Γ, VASP relaxed 20 defect structures with PBEsol, and then, with r²SCAN, the best at each charge that the defect held. A relaxation stops, often at its first step in the second functional, once it is predicted to gain under 4 meV more in the first or 8 meV in the second, and that gain is counted. One that runs out of steps may have up to 50 meV left. The size correction (after Kumagai and Oba) uses a static permittivity of 7.4.", "Aligned by the mean electrostatic potential, HSE06's valence-band top lies 1.04 eV below r²SCAN's, and its conduction-band bottom 0.73 eV above r²SCAN's, whose gap is 7.03 eV with the supercell's settings. Unless it is said below, a deep level stays put while those edges move, so its depth changes by that edge's shift.", "The formation energies and levels are from single points in our DFT code with r²SCAN, at the same k-point, on the structures that VASP relaxed: the perfect cell's and the defect's at charges of +3, +2, +1, 0 and −1, and also as the trapped hole distorts it. The elements' energies are our DFT code's too, as the chemical potentials are. The structures, the spins, the orbitals that decide which states count and the relaxation that follows a capture are VASP's. So are r²SCAN's own gap and band edges above, and the energy by which the perfect crystal traps a carrier, which therefore compares only roughly with the energies here.", "At the level (0/−1) the hole is localised on a single Zn (one with 6 F neighbours). Its energy is taken from the orbital that it empties, in the distorted cell with that orbital filled, since r²SCAN would spread it out, and moves with the valence-band top from r²SCAN to HSE06.", "At a charge of −1, it has 6 F at 2.02 Å, where Sc had 6 F at 2.02 Å. At a charge of +2, with one unpaired electron and 72% of the atoms' spin on one Zn and three F, it has 5 F at 1.84 to 2.21 Å, where Sc had 6 F at 2.02 Å (of which 1 F is now 3.05 Å away), and lies 0.4 Å off the site, and one F atom has moved 1.8 Å off its site, and two F have formed a bond of 1.59 Å. At a charge of 0 the defect has the localised hole. 63% of its orbital is on one Zn, with 31% in all on four F nearby. The Zn's 6 bonds to F, of 2.02 Å, change by between −0.15 and +0.01 Å.", "At a charge of 0 the defect can capture an electron from the conduction-band bottom, which frees 5.73 eV. The atoms then move, by 1.7 amu^½ Å in mass-weighted distance, and give 1.68 eV to phonons, so the emission peaks at 4.04 eV. Of that relaxation, 0.69 eV is the correction for the cell's size, mostly for the ions' polarisation beyond it. The motion and its forces are only those within the cell. By the forces that set off that motion, the phonons' mean energy is 74 meV, and so the Huang–Rhys factor is 23. That makes the band 0.83 eV wide at half its height in the cold, and 0.88 eV at 300 K. The two states' parabolas cross 2.4 eV up, which is the classical barrier to capture without light. Any error in HSE06's gap passes into these energies. Stiff modes rule the phonons' mean energy, so the Huang–Rhys factor is a lower bound. The electron is taken from its band's edge, though by this method it first traps itself in this crystal, by 0.89 eV, which would lower the zero-phonon line by as much. In our tests in GaN, this method's emission peaks were 0.15 to 0.9 eV too low.", "Where this defect's charge is +2 or +1, an atom has left its site, or a carrier lies some way off, so the defect has no clear centre. The size correction's point charge is then put at whichever of several places, among the defect's parts, makes the correction largest. One point charge describes so extended a defect only roughly, so those energies and their levels are less sure.", "This method gives each carrier all of its band edge's move from r²SCAN to HSE06, or none of it, though a carrier may really take a part. Carriers that several atoms near the defect share are given none, which may leave the calculated state too low at a charge of +2 and +1. So the energy at a charge of +2 turns on that, and isn't settled. That leaves the list of stable charges and the level (+2/0) unsettled.", "The closed shell at a charge of +1 came out unstable beside a stable open one, from whose structure it wasn't started. So a lower form or spin of it may have been missed, and its energy and levels aren't settled. By this method a hole also traps itself in the perfect crystal, by 1.77 eV, so no more than the rest of its depth binds it to the defect.", "These numbers aren't settled, and are only for information. The charges that came out stable are +2, 0 and −1. With the Fermi level at the valence-band top, the formation energy came out at 0.82 eV at a charge of +2 and 1.70 eV at +1. Counted from the valence-band top, the runs put the level (+2/0) at 0.05 eV.", "F₂ is taken as no richer than at 1000 K and 1 bar, and all else is at 0 K. With the Fermi level less than 4.81 eV below the conduction-band bottom its energy is below zero, so it would form until it had pushed the Fermi level back.", "By this method, the last hole at a charge of +2 is bound hardly more deeply, if at all, than one that traps itself in the perfect crystal, which gains 1.77 eV with its self-interaction avoided. So it may belong or pass to the host, and that charge may not be stable. Its structure at a charge of +1 isn't described here, and may differ by bonds that are broken or made. No charge more negative than −1 was calculated, so any level at which this Zn takes electrons into its own s shell is missing. Only the nearest neighbours are listed, so longer bonds may be left out. HSE06 often makes so wide a gap too narrow, by a few tenths of an eV or, in the widest, by over 2 eV, so levels may lie further from one edge or both than is given, and one just inside the true gap may be missed. The edges' error also passes into the formation energies of charged states, and of those with a shallow or localised carrier.", "The remaining notes are on the crystal's structure and ground state.", "The crystal's relaxation began in space group R32 with 4 atoms in the primitive cell, and ended within 0.03 Å of the higher symmetry of space group Pm-3m."]}, "run_times": {"this_property": ["Our DFT code, r²SCAN single point (4 atoms, 128 k-points): 5 s on 4 vCPUs (AMD EPYC).", "Our DFT code, HSE06 single point with band energies (4 atoms, 5×5×5 k-mesh, bands at 1 k-point): 17 s on 16 vCPUs (AMD EPYC).", "Our DFT code, r²SCAN single point with band energies (4 atoms, 7×7×7 k-mesh, bands at 4 k-points): 3 s on 4 vCPUs (AMD EPYC).", "Our DFT code, r²SCAN DFPT Γ-point phonons, permittivity and Born charges with their ground state (4 atoms, 128 k-points, further k-points of its own for the field's response): 9 s on 4 vCPUs (AMD EPYC).", "pydefect, finite-size charge corrections, 30 runs: 2 to 3 s each on 4 vCPUs, summing to 80 s.", "Our DFT code, r²SCAN single point, 7 runs (48 atoms, 1 k-point): from 9 s to 32 s (spin-polarised) on 4 vCPUs (Intel Xeon), summing to 2.0 min.", "Our DFT code, r²SCAN single point with band energies (4 atoms, 7×7×7 k-mesh, bands at 22 k-points): 7 s on 4 vCPUs (Intel Xeon).", "Its runs, timed or not, include those on the perfect crystal, and any on an element, but not those behind its hull of competing phases."]}}